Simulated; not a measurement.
{"title": "SiH₄(g) → SiH₃* + H*, at two bonded surface atoms (bare Si and bare C) on otherwise H-covered 4H-SiC(11-20)", "sort": "dissociative adsorption", "process": "epitaxy on 4H-SiC from the vapour, or its doping, pretreatment or contamination", "equation": "SiH₄(g) → SiH₃* + H*", "surface": "H-covered 4H-SiC(11-20): the unreconstructed a-plane. Each dangling bond bears H, except at the reacting site. The site is two bonded surface atoms (Si and C), which are bare. What it costs to uncover a site isn't counted. In the equation, * marks a group on the surface.", "molecules": ["silane"], "series": [{"series": "dissociative adsorption, as the face changes (reaction: SiH₄(g) → SiH₃* + H*; crystal: 4H-SiC; cover of the other sites: H)", "what_changes": "the face", "here": "(11-20), at two bonded surface atoms (bare Si and bare C)"}, {"series": "dissociative adsorption, as the reaction changes (crystal: 4H-SiC; face: (11-20); cover of the other sites: H; at two bonded surface atoms (bare Si and bare C))", "what_changes": "the reaction", "here": "SiH₄(g) → SiH₃* + H*"}], "method": {"slab": "The slab has 5 atomic layers, and was built at the bulk's r²SCAN+rVV10 lattice constants. Its lowest layer is held, as is the underside's ending of H. The top's reconstruction and cover were chosen, and weren't tested against others. For this record DFT relaxed all but the 32 held atoms of the slab's 110 (Si₄₀C₄₀H₃₀), in a periodic cell of 10.65 by 10.07 Å at 90° (1.07 nm²) that is 22.5 Å high.", "dft": "Plane-wave PAW DFT in our DFT code, with a cutoff of 510 eV (around which the plane waves fade out), a 2×2 mesh of k-points shifted from Γ by 0.5 and 0.5 of a step, Gaussian smearing of 0.02 eV and a dipole correction. Each gas is one molecule in a box, at the same cutoff. Structures were converged on r²SCAN+rVV10's own forces, to 0.03 eV/Å unless a doubt says otherwise, by our optimiser, in which a learned potential only chooses the next point. Each energy is then a single point with a search for lower electronic states, magnetic ones included. The values in HSE06-D3(BJ), rev-vdW-DF2, RPBE and ωB97M-V are such single points on r²SCAN+rVV10's structures, and not those methods' own minima or saddles. RPBE has no dispersion term, so can put a state that dispersion binds, as it does a large adsorbed molecule, far too high.", "search": "Paths were searched with the potential PET-MAD (PET-MAD-S 1.6, learned from r²SCAN without spin), with D3(BJ) added. From 2 choices of reacting atoms it relaxed 95 poses with the bonds half made, tried to climb from 4 of them to saddles, and drove the bonds from 10 other starts, and found 11 paths, repeats included. The choices were of these sorts: SiH₃ goes to the Si atom and H to the C atom; SiH₃ goes to the C atom and H to the Si atom. 3 of the lowest paths were then tried in DFT. The record gives one that runs downhill from the gas if there is one, and otherwise the lowest, preferring those without side reactions. Each saddle has a negative curvature in DFT, and was followed down on both sides. A lower path, or another reaction altogether, may exist. Any barrier between the gas and the path's start wasn't searched for in DFT.", "zero_point_terms": "They are harmonic, from the vibrations of 16 atoms at and around the reacting bonds, with all the others held. Each is for r²SCAN+rVV10's own states, and needn't suit a method whose value is between others.", "warnings": "The optimiser's points go through the program's interface for dynamics, which can warn of a trajectory's energy whenever the search jumps to an unrelated structure. A real change of electronic state at a given structure shows against its single point, and is then listed as a doubt."}, "known_errors": ["This sort of step missed our check against measurements. Against 3 measured activation energies of hydrides' and HCl's sticking on Si(001) and Ge(001), with zero-point terms added and the lowest of our mechanisms for each, r²SCAN+rVV10 was off by 0.33 eV on average (98% of their mean size), and too low in each. On the same structures the error was 0.26 eV (77%) in HSE06-D3(BJ), 0.21 eV (62%) in rev-vdW-DF2, 0.19 eV (57%) in RPBE. An apparent activation energy of sticking is only a rough measure of the saddle's energy from the gas.", "In 94 random steps of this kind, a second search with two to four times the tries found a path more than 0.1 eV lower, or one with no barrier, in 6, where barriers averaged 1.0 eV. Six slower ones hadn't ended, and neither search can find a mechanism that wasn't among its routes.", "On our structures, mostly of non-metals, VASP's single points repeated 133 of r²SCAN+rVV10's barriers to 0.008 eV on average (1% of their mean size), and 159 reaction energies to 0.012 eV (1%). A finer k-mesh moved such values by under 0.01 eV on average (under 1%), and by 0.17 eV at most.", "Energies are electronic ones, extrapolated to no smearing, with no zero-point, thermal or entropy terms and no spin–orbit coupling. They hold for this slab and coverage, and the slab's size wasn't varied for this case."], "reacting_bonds": {"site_and_mechanism": "SiH₃ goes to the C atom and H to the Si atom", "bonds_to_form": ["Si111–C8", "H112–Si9"], "bonds_to_break": ["Si111–H112"]}, "outcome": "One saddle was found on the path.", "values": [{"quantity": "barrier", "definition": "The energy of the saddle less that of the path's start.", "eV": {"r²SCAN+rVV10": 0.15, "HSE06-D3(BJ)": 0.09, "rev-vdW-DF2": 0.18, "RPBE": 0.21, "ωB97M-V": 0.17}, "agreement": "The slab's 4 methods with dispersion span 0.09 eV, or 60% of r²SCAN+rVV10's value.", "zero_point_term_to_add_eV": {"r²SCAN+rVV10": 0.01}}, {"quantity": "saddle's energy from the gas", "definition": "The energy of the saddle less that of the reactants apart. It's negative where the saddle lies below the gas's level.", "eV": {"r²SCAN+rVV10": -0.24, "HSE06-D3(BJ)": -0.44, "rev-vdW-DF2": -0.17, "RPBE": 0.38, "ωB97M-V": -0.27}, "agreement": "The slab's 4 methods with dispersion agree on the sign, and span 0.27 eV, or 112% of r²SCAN+rVV10's value. RPBE, without dispersion, has the opposite sign to r²SCAN+rVV10.", "zero_point_term_to_add_eV": {"r²SCAN+rVV10": 0.08}}, {"quantity": "reverse barrier", "definition": "The energy of the saddle less that of the path's end.", "eV": {"r²SCAN+rVV10": 2.48, "HSE06-D3(BJ)": 2.53, "rev-vdW-DF2": 2.37, "RPBE": 2.19, "ωB97M-V": 2.62}, "agreement": "The slab's 4 methods with dispersion span 0.25 eV, or 10% of r²SCAN+rVV10's value.", "zero_point_term_to_add_eV": {"r²SCAN+rVV10": -0.08}}, {"quantity": "largest rise", "definition": "Each method's own largest rise from one state to a later one, between the reactants and the products, among the states that it calculated. In r²SCAN+rVV10 it's from the path's start to the saddle.", "eV": {"r²SCAN+rVV10": 0.15, "HSE06-D3(BJ)": 0.09, "rev-vdW-DF2": 0.18, "RPBE": 0.38, "ωB97M-V": 0.17}, "agreement": "The slab's 4 methods with dispersion span 0.09 eV, or 60% of r²SCAN+rVV10's value.", "zero_point_term_to_add_eV": {"r²SCAN+rVV10": 0.01}}, {"quantity": "adsorption energy", "definition": "The energy of the path's start less that of the reactants apart. It's negative where the gas binds, before it reacts. Only places near the reacting sites were searched.", "eV": {"r²SCAN+rVV10": -0.39, "HSE06-D3(BJ)": -0.53, "rev-vdW-DF2": -0.35, "RPBE": 0.16, "ωB97M-V": -0.44}, "agreement": "The slab's 4 methods with dispersion agree on the sign, and span 0.18 eV, or 46% of r²SCAN+rVV10's value. RPBE, without dispersion, has the opposite sign to r²SCAN+rVV10.", "zero_point_term_to_add_eV": {"r²SCAN+rVV10": 0.06}}, {"quantity": "reaction energy", "definition": "The energy of the path's end less that of the reactants apart. It's negative where the step releases energy. The product is the minimum in which this path ends, and may not be the lowest.", "eV": {"r²SCAN+rVV10": -2.72, "HSE06-D3(BJ)": -2.98, "rev-vdW-DF2": -2.54, "RPBE": -1.81, "ωB97M-V": -2.89}, "agreement": "The slab's 4 methods with dispersion agree on the sign, and span 0.44 eV, or 16% of r²SCAN+rVV10's value. RPBE, without dispersion, has the same sign as r²SCAN+rVV10.", "zero_point_term_to_add_eV": {"r²SCAN+rVV10": 0.15}}, {"quantity": "reaction energy to the lowest product found", "definition": "The same equation's energy, to the lowest product of a separate search over sites and conformers, which a learned potential proposed and DFT relaxed. No path to that product was calculated. This case's series take this value. Its route or site, before it relaxed: SiH₃ goes to the Si atom and H to the C atom. In it C8 is bonded to H112, Si6, Si26 and Si9; Si9 is bonded to C8, C11, C23 and Si111; Si111 is bonded to H114, H113, H115 and Si9; H112 is bonded to C8.", "eV": {"r²SCAN+rVV10": -2.88, "HSE06-D3(BJ)": -3.12, "rev-vdW-DF2": -2.73, "RPBE": -2.14, "ωB97M-V": -2.94}, "agreement": "The slab's 4 methods with dispersion agree on the sign, and span 0.39 eV, or 14% of r²SCAN+rVV10's value. RPBE, without dispersion, has the same sign as r²SCAN+rVV10."}], "rate_constants": {"about": "log₁₀ of rates in s⁻¹ over one saddle at one site, by harmonic transition-state theory. Each takes its method's energies, and r²SCAN+rVV10's quantum vibrations of the atoms that the zero-point terms cover, with those under 50 cm⁻¹ raised to that. The spread is that of the methods with dispersion. It isn't the whole error, since tunnelling, other paths, anharmonic motion and the other atoms' entropy are left out. None is given where a barrier is too low for the theory, or from a molecule that the method binds by under 3kT. They haven't been checked against measurements, and aren't rates of growth or etching.", "tables": [{"of": "From the gas over the saddle. It's for a free site and an ideal gas at 1 Torr, and holds while adsorbed molecules mostly desorb again. None is given where they would mostly fill the site.", "rates": [{"celsius": 1100, "log10_per_second": {"r²SCAN+rVV10": 3.0, "HSE06-D3(BJ)": 3.7, "rev-vdW-DF2": 2.7, "RPBE": 0.7, "ωB97M-V": 3.1}, "spread_in_decades": 1.0}, {"celsius": 1350, "log10_per_second": {"r²SCAN+rVV10": 3.0, "HSE06-D3(BJ)": 3.6, "rev-vdW-DF2": 2.7, "RPBE": 1.0, "ωB97M-V": 3.1}, "spread_in_decades": 0.9}, {"celsius": 1600, "log10_per_second": {"r²SCAN+rVV10": 3.0, "HSE06-D3(BJ)": 3.5, "rev-vdW-DF2": 2.8, "RPBE": 1.3, "ωB97M-V": 3.1}, "spread_in_decades": 0.7}]}, {"of": "From the path's start over the saddle. The molecule can desorb instead, so this doesn't rank gases by how readily they react.", "rates": [{"celsius": 1100, "log10_per_second": {"r²SCAN+rVV10": null, "HSE06-D3(BJ)": 11.2, "rev-vdW-DF2": null, "RPBE": null, "ωB97M-V": 10.9}}, {"celsius": 1350, "log10_per_second": {"r²SCAN+rVV10": null, "HSE06-D3(BJ)": 11.2, "rev-vdW-DF2": null, "RPBE": null, "ωB97M-V": null}}]}, {"of": "Backwards from the path's end over the saddle.", "rates": [{"celsius": 1100, "log10_per_second": {"r²SCAN+rVV10": 4.7, "HSE06-D3(BJ)": 4.5, "rev-vdW-DF2": 5.0, "RPBE": 5.7, "ωB97M-V": 4.1}, "spread_in_decades": 0.9}, {"celsius": 1350, "log10_per_second": {"r²SCAN+rVV10": 6.0, "HSE06-D3(BJ)": 5.9, "rev-vdW-DF2": 6.4, "RPBE": 6.9, "ωB97M-V": 5.6}, "spread_in_decades": 0.8}, {"celsius": 1600, "log10_per_second": {"r²SCAN+rVV10": 7.1, "HSE06-D3(BJ)": 6.9, "rev-vdW-DF2": 7.3, "RPBE": 7.8, "ωB97M-V": 6.7}, "spread_in_decades": 0.6}]}]}, "states": {"about": "All of these are r²SCAN+rVV10's, unless a key names another method. An atom's number is its place in the cell, and a bonded neighbour is any atom within about 1.3 times the sum of the covalent radii, which at a saddle can be a mere contact. Energies count from the surface before the step, with any arriving gas far away. An imaginary wavenumber is from DFT's curvature along a direction that the optimiser's model gave, so its size is a lower limit. Stiff vibrations are the harmonic ones above 1300 cm⁻¹, of the atoms around the reacting bonds alone. A slab's gap and edges are those of the whole thin slab at its k-points, surface states and underside included, so they aren't the material's own. Those points omit Γ, so they can overstate even the slab's gap, and serve only to compare states. Where a molecule has no bound empty level, its LUMO is a state of its box. The dipole is the whole cell's, and is positive where its positive end is on top.", "in_order": [{"state": "the surface before the step", "is": "a minimum", "stiff_vibrations_per_cm": [2136, 2199, 3045], "bonded_neighbours_Å": {"C8": "Si9 1.73, Si6 1.82, Si26 1.84", "Si9": "C8 1.73, C11 1.83, C23 1.83"}, "bader_charges_e": {"C8": -2.76, "Si9": 2.71}, "gap_eV": {"r²SCAN+rVV10": 2.04, "HSE06-D3(BJ)": 2.71}, "band_edges_from_the_vacuum_eV": {"r²SCAN+rVV10": {"highest_filled": -5.06, "lowest_empty": -3.02}, "HSE06-D3(BJ)": {"highest_filled": -5.43, "lowest_empty": -2.73}}, "dipole_e_Å": -0.06}, {"state": "the arriving gas", "is": "a molecule of SiH₄", "lengths_Å": {"Si111–H112": 1.48}, "stiff_vibrations_per_cm": [2237, 2242, 2243, 2244], "bonded_neighbours_Å": {"Si111": "H114 1.48, H113 1.48, H112 1.48, H115 1.48", "H112": "Si111 1.48"}, "bader_charges_e": {"Si111": 2.77, "H112": -0.69}, "homo_lumo_gap_eV": {"r²SCAN+rVV10": 8.81, "HSE06-D3(BJ)": 9.0}}, {"state": "the path's start", "is": "a minimum", "energy_eV": -0.39, "lengths_Å": {"Si111–C8": 3.47, "H112–Si9": 1.93, "Si111–H112": 1.53}, "stiff_vibrations_per_cm": [1984, 2117, 2181, 2224, 2278, 2299, 3053], "bonded_neighbours_Å": {"C8": "Si9 1.74, Si6 1.82, Si26 1.83", "Si9": "C8 1.74, C11 1.84, C23 1.84", "Si111": "H115 1.47, H113 1.47, H114 1.48, H112 1.53", "H112": "Si111 1.53"}, "bader_charges_e": {"C8": -2.79, "Si9": 2.77, "Si111": 2.76, "H112": -0.72, "sum over the atoms from the gas": 0.02}, "gap_eV": {"r²SCAN+rVV10": 2.24, "HSE06-D3(BJ)": 2.88}, "dipole_e_Å": 0.22}, {"state": "the saddle", "is": "a saddle", "energy_eV": -0.24, "lengths_Å": {"Si111–C8": 2.69, "H112–Si9": 1.7, "Si111–H112": 1.62}, "angles_deg": {"H112–Si111–C8": 69, "Si111–H112–Si9": 109}, "imaginary_wavenumber_per_cm": 174, "stiff_vibrations_per_cm": [1402, 1561, 2102, 2130, 2188, 2271, 2306, 3049], "bonded_neighbours_Å": {"C8": "Si9 1.76, Si6 1.83, Si26 1.84", "Si9": "H112 1.70, C8 1.76, C23 1.84, C11 1.85, Si111 2.70", "Si111": "H115 1.47, H113 1.47, H114 1.50, H112 1.62, Si9 2.70", "H112": "Si111 1.62, Si9 1.70"}, "bader_charges_e": {"C8": -2.77, "Si9": 2.85, "Si111": 2.72, "H112": -0.78, "sum over the atoms from the gas": -0.09}, "gap_eV": {"r²SCAN+rVV10": 2.57, "HSE06-D3(BJ)": 3.18}, "dipole_e_Å": 0.07}, {"state": "the path's end", "is": "a minimum", "energy_eV": -2.72, "lengths_Å": {"Si111–C8": 1.91, "H112–Si9": 1.49, "Si111–H112": 3.1}, "stiff_vibrations_per_cm": [2156, 2177, 2184, 2196, 2235, 2271, 3039], "bonded_neighbours_Å": {"C8": "Si6 1.89, Si9 1.89, Si111 1.91, Si26 1.91", "Si9": "H112 1.49, C11 1.87, C23 1.88, C8 1.89", "Si111": "H115 1.47, H113 1.49, H114 1.49, C8 1.91", "H112": "Si9 1.49"}, "bader_charges_e": {"C8": -2.87, "Si9": 2.87, "Si111": 2.79, "H112": -0.7, "sum over the atoms from the gas": -0.01}, "gap_eV": {"r²SCAN+rVV10": 3.94, "HSE06-D3(BJ)": 4.55}, "dipole_e_Å": -0.09}]}, "structures": {"about": "Positions in Å of the reacting groups and the atoms that hold them, with the vacuum along +z. The slab is periodic in its plane, so two bonded atoms may be printed a cell apart. The minima and saddles are r²SCAN+rVV10's.", "the path's start": "Si6 6.23 2.58 13.33; C8 6.21 4.39 13.33; Si9 4.63 5.09 13.13; C11 4.46 6.92 13.30; C23 3.53 4.40 11.83; Si26 7.10 5.03 11.86; Si111 4.19 4.70 16.14; H112 3.67 4.55 14.71; H113 4.96 5.96 16.21; H114 2.96 4.77 16.96; H115 4.99 3.50 16.44", "the saddle": "Si6 6.22 2.57 13.32; C8 6.21 4.40 13.35; Si9 4.59 5.07 13.17; C11 4.46 6.91 13.31; C23 3.53 4.40 11.82; Si26 7.11 5.03 11.87; Si111 5.11 4.67 15.79; H112 3.96 4.53 14.66; H113 5.56 6.06 15.88; H114 4.03 4.51 16.81; H115 6.09 3.60 16.08", "the path's end": "Si6 6.21 2.52 13.33; C8 6.21 4.40 13.43; Si9 4.43 5.05 13.33; C11 4.44 6.92 13.31; C23 3.56 4.41 11.80; Si26 7.11 5.04 11.87; Si111 6.70 4.71 15.24; H112 3.69 4.57 14.53; H113 5.49 5.20 15.96; H114 7.08 3.40 15.85; H115 7.79 5.65 15.57"}, "run_times": ["relaxations with the learned potential PET-MAD and D3(BJ) (110 atoms): 23 s on 8 vCPUs (AMD EPYC).", "search for the step's paths with the learned potential PET-MAD and D3(BJ) (115 atoms): 508 s on 16 vCPUs (Intel Xeon).", "r²SCAN+rVV10 relaxation in our DFT code, with the learned potential PET-MAD choosing the steps, 5 runs (110 to 115 atoms): 30 to 135 s each on 16 vCPUs (AMD EPYC, Intel Xeon).", "r²SCAN+rVV10 single point in our DFT code, with a search for lower electronic states, 8 runs (110 to 115 atoms): 43 to 124 s each on 16 vCPUs (AMD EPYC, Intel Xeon).", "r²SCAN+rVV10 relaxation of a molecule in our DFT code, with the learned potential PET-MAD choosing the steps (5 atoms): 19 s on 8 vCPUs (AMD EPYC).", "r²SCAN+rVV10 single point of a molecule in our DFT code, with a search for lower electronic states (5 atoms): 20 s on 8 vCPUs (AMD EPYC).", "r²SCAN+rVV10 search for saddles and their ends in our DFT code, with the learned potential PET-MAD choosing the steps (115 atoms): 350 s on 16 vCPUs (AMD EPYC).", "search for the lowest product with the learned potential PET-MAD and D3(BJ) (115 atoms): 251 s on 16 vCPUs (AMD EPYC).", "rev-vdW-DF2 single point in our DFT code, with a search for lower electronic states, 2 runs (110 to 115 atoms): 33 to 38 s each on 16 vCPUs (AMD EPYC).", "RPBE single point in our DFT code, with a search for lower electronic states, 2 runs (110 to 115 atoms): 26 to 56 s each on 16 vCPUs (AMD EPYC, AMD EPYC 9755).", "HSE06-D3(BJ) single point in our DFT code, with a search for lower electronic states (115 atoms): 17 s on one H100.", "ωB97M-V single point in our DFT code, with a search for lower electronic states (115 atoms): 34 s on one H100.", "rev-vdW-DF2 single point of a molecule in our DFT code, with a search for lower electronic states (5 atoms): 10 s on 8 vCPUs (AMD EPYC).", "RPBE single point of a molecule in our DFT code, with a search for lower electronic states (5 atoms): 6 s on 8 vCPUs (AMD EPYC).", "HSE06-D3(BJ) single point of a molecule in our DFT code, with a search for lower electronic states (5 atoms): 15 s on 8 vCPUs (AMD EPYC).", "ωB97M-V single point of a molecule in our DFT code, with a search for lower electronic states (5 atoms): 37 s on 8 vCPUs (AMD EPYC).", "HSE06-D3(BJ) single point in our DFT code, with a search for lower electronic states (110 atoms): 19 s on one H200.", "ωB97M-V single point in our DFT code, with a search for lower electronic states (110 atoms): 35 s on one H200.", "rev-vdW-DF2 single points on 3 structures in our DFT code, with a search for lower electronic states (115 atoms): 136 s on 16 vCPUs (AMD EPYC).", "RPBE single points on 3 structures in our DFT code, with a search for lower electronic states (115 atoms): 71 s on 16 vCPUs (AMD EPYC).", "HSE06-D3(BJ) single points on 3 structures in our DFT code, with a search for lower electronic states (115 atoms): 51 s on one H200.", "ωB97M-V single points on 3 structures in our DFT code, with a search for lower electronic states (115 atoms): 104 s on one H200.", "r²SCAN+rVV10 force constants by finite differences in our DFT code, 4 runs (110 to 115 atoms): 304 to 538 s each on 16 vCPUs (AMD EPYC).", "r²SCAN+rVV10 force constants by finite differences in our DFT code (5 atoms): 48 s on 8 vCPUs (AMD EPYC)."]}